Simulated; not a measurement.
{"formula": "CdS", "space_group": "P6_3mc", "property": "relaxed structure and ground state", "method": {"name": "r²SCAN", "program": "VASP 6.6.1", "in_general": "The crystal is relaxed with density functional theory in VASP, a plane-wave PAW code, using r²SCAN, a meta-GGA functional, with spin. DFT starts from a learned potential's guess (PET-MAD or PET-OMat) where that lies near the starting structure, and from the starting structure too where the guess goes far. A few collinear magnetic orders are tried wherever a moment survives, and the relaxation keeps the starting symmetry unless such an order lowers it. All this is at 0 K, for perfectly ordered crystals, without zero-point energy, spin–orbit coupling, a Hubbard U or long-range dispersion forces. VASP gives the energies, forces and stresses, and our own optimiser moves the atoms and the cell, with the stress corrected for the finite cutoff."}, "values": {"volume_Å3_per_atom": 25.35, "density_g_per_cm3": 4.73, "formation_energy_eV_per_atom": -0.813, "cohesive_energy_eV_per_atom": 2.81, "band_gap_eV": 1.63, "least_direct_gap_eV": 1.63, "magnetic_order": "none"}, "structure": {"cell": {"a": 4.162, "c": 6.76}, "sites": [["Cd", "2b", "1/3", "2/3", 0], ["S", "2b", "1/3", "2/3", 0.3769]], "relaxed_in": "r²SCAN", "starting_structure": "a measured one from the Crystallography Open Database", "before_relaxation": {"space_group": "P6_3mc", "cell": {"a": 4.15, "c": 6.737}, "sites": [["Cd", "2b", "1/3", "2/3", 0], ["S", "2b", "1/3", "2/3", 0.375]]}}, "measured": ["Measured at an unlisted temperature: a = 4.150 Å and c = 6.737 Å (Ulrich and Zachariasen, Zeitschrift für Kristallographie, 1925; COD 1011054). Cells that old were often given in kX units, and so may be 0.2% too short. The relaxed volume is 0.9% larger. In the measured cell, the relaxed fractional coordinates put every atom within 0.01 Å of its measured place."], "notes_on_the_results": {"notes": ["Relaxed CdS: space group P6_3mc, 4 atoms in the primitive cell, 25.35 Å³ per atom, 4.73 g/cm³", "Neighbours: Cd has 4 S (3 at 2.54 and 1 at 2.55 Å) [CdS₄ tetrahedron]. S has 4 Cd (3 at 2.54 and 1 at 2.55 Å).", "Formation energy: −0.813 eV per atom, from hcp Cd (space group P6_3/mmc) and orthorhombic S₈ (space group Fddd).", "Cohesive energy: 2.81 eV per atom, from free atoms. The elements' own are Cd 1.07, S 2.93.", "Magnetism: no moments survive from a start with parallel spins.", "Band gap (r²SCAN): 1.63 eV, direct, at Γ."]}, "run_times": {"this_calculation": ["VASP, r²SCAN single point, 2 runs (4 atoms): 33 s (75 k-points, spin-polarised, light settings) and 34 s (245 k-points) on 4 vCPUs (AMD EPYC).", "The learned potential PET-OMat, finite-difference Hessian to precondition DFT's relaxation (4 atoms): 8 s on 4 vCPUs (Intel Xeon).", "VASP, r²SCAN relaxation (4 atoms, 75 k-points, 3 steps): 61 s on 4 vCPUs (AMD EPYC).", "VASP, r²SCAN single point with band energies (4 atoms, 144 k-points, bands at 67 k-points): 71 s on 4 vCPUs (AMD EPYC).", "Together these used 14 vCPU-minutes."]}}